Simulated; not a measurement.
{"material": "amorphous B₀.₈Al₀.₂O₁.₅ on monolayer WS₂", "family": "amorphous insulators on monolayer channels", "design": {"channel": "WS2", "host": "B", "guest": "Al", "share": 0.2, "nitrogen": 0}, "what": "one cell of amorphous B₀.₈Al₀.₂O₁.₅", "formula": "Al10B40O75", "method": "Quenched from the melt with the learned potential PET-MAD, which also gave the vibrations, and relaxed with its cell in r²SCAN (our DFT code). The gap with vibrations is from one snapshot, so its difference from the gap at rest is noisy. A gap is at Γ. It passes over one filled level for every 20 anions, and up to as many empty ones that are spread over fewer than ten atoms. The optical permittivity is from r²SCAN in VASP.", "check_against_measurements": {"summary": "This method failed its check, against 20 barriers for holes by photoemission on MoS₂ and WS₂ of one or more layers. A change of insulator was 1.31 eV off (root mean square), where 0.5 was allowed and predicting no change gives 1.28. The values were 1.0 eV off, and the worst, one each of TiO₂ and ZnO, 2.5 eV. Three changes of channel on silica were 0.95 eV off, against 0.57. Six conduction edges by internal photoemission were from 0.4 eV too low to 1.4 eV too high. These figures are from before hydrogen was tethered to the anions in the melt. The channel's gap, which the barrier for electrons subtracts, is unchecked, as are the density, the permittivity and the bonds.", "properties": {}}, "caveats": ["By our own rule, a cell is partly crystallised if its cations' strongest Bragg peak is over half a perfect crystal's. Glassy ones have 0.15 to 0.4 of it, and some lie between.", "The hybrid's gaps of these glasses can miss those of real films by about 2 eV either way. Silica's is 9.9 eV against a measured 8.9 (Afanas'ev and Stesmans, 2000)."], "quench_ps": 13.8, "partly_crystallised": false, "density_g_cm3": 1.966, "optical_permittivity_zz": 2.203, "gap_ev": {"r2scan": 5.875, "hse06": 7.015, "dielectric_dependent_pbe0": 9.85, "dielectric_dependent_pbe0_with_vibrations": 9.291}, "cations": {"Al": {"anions_around": 4.4, "median_bond_angstrom": 1.786}, "B": {"anions_around": 3.0, "median_bond_angstrom": 1.365}}, "largest_force_left_ev_angstrom": 0.388, "structure_from_learned_potential": {"lattice_angstrom": [[11.808, 0.0, 0.0], [0.0, 11.808, 0.0], [0.0, 0.0, 11.808]], "sites_fractional": [["O", 0.5763, 0.4564, 0.9836], ["O", 0.6307, 0.6433, 0.0357], ["B", 0.6403, 0.4961, 0.2603], ["O", 0.4534, 0.7264, 0.6649], ["B", 0.9546, 0.4285, 0.1513], ["O", 0.3872, 0.4715, 0.7879], ["O", 0.7944, 0.6062, 0.5518], ["B", 0.1587, 0.6959, 0.4023], ["Al", 0.1469, 0.8439, 0.5728], ["O", 0.0007, 0.5258, 0.8577], ["O", 0.1163, 0.8188, 0.1215], ["O", 0.6317, 0.9526, 0.8405], ["B", 0.0281, 0.7491, 0.1108], ["Al", 0.887, 0.9113, 0.6452], ["O", 0.6506, 0.2067, 0.5467], ["B", 0.39, 0.0192, 0.0388], ["O", 0.4572, 0.6643, 0.2498], ["B", 0.9241, 0.8215, 0.9357], ["O", 0.6572, 0.0541, 0.3196], ["Al", 0.7925, 0.4655, 0.5763], ["O", 0.7855, 0.7327, 0.3932], ["O", 0.0685, 0.0104, 0.9775], ["O", 0.53, 0.2627, 0.9549], ["B", 0.0424, 0.5862, 0.2569], ["O", 0.3032, 0.0545, 0.7978], ["O", 0.6748, 0.4864, 0.1527], ["Al", 0.0763, 0.1059, 0.5952], ["O", 0.9497, 0.0155, 0.5488], ["O", 0.4827, 0.8889, 0.4102], ["O", 0.3744, 0.4901, 0.4196], ["O", 0.6237, 0.0392, 0.0194], ["B", 0.4867, 0.4596, 0.7332], ["B", 0.3716, 0.9719, 0.8272], ["O", 0.2711, 0.8083, 0.6382], ["O", 0.9896, 0.1867, 0.2131], ["O", 0.9188, 0.118, 0.8952], ["Al", 0.1495, 0.9593, 0.0888], ["B", 0.8881, 0.2402, 0.2171], ["O", 0.7145, 0.719, 0.2069], ["O", 0.8132, 0.4228, 0.7135], ["B", 0.8049, 0.7115, 0.5096], ["O", 0.5015, 0.5297, 0.6346], ["B", 0.5652, 0.0995, 0.1008], ["B", 0.9286, 0.0178, 0.4327], ["O", 0.2892, 0.9779, 0.0424], ["O", 0.3957, 0.8695, 0.7858], ["B", 0.3678, 0.8032, 0.6927], ["O", 0.7891, 0.994, 0.7194], ["B", 0.2782, 0.4291, 0.8028], ["O", 0.8309, 0.8006, 0.5746], ["B", 0.607, 0.3078, 0.5213], ["O", 0.7978, 0.1902, 0.2724], ["B", 0.0175, 0.7622, 0.7574], ["B", 0.2428, 0.0243, 0.4495], ["O", 0.5469, 0.7974, 0.1298], ["O", 0.2217, 0.1924, 0.612], ["O", 0.4516, 0.0809, 0.1144], ["O", 0.6271, 0.1718, 0.1658], ["O", 0.0324, 0.8472, 0.6757], ["O", 0.9106, 0.252, 0.7433], ["O", 0.5029, 0.6387, 0.4821], ["B", 0.8653, 0.3514, 0.7835], ["B", 0.4676, 0.3714, 0.237], ["O", 0.2657, 0.1356, 0.4264], ["O", 0.8297, 0.9823, 0.3885], ["O", 0.9583, 0.7487, 0.0159], ["B", 0.9616, 0.0201, 0.9441], ["B", 0.7165, 0.9937, 0.3998], ["O", 0.2881, 0.9428, 0.3858], ["O", 0.9994, 0.667, 0.1879], ["O", 0.1971, 0.5121, 0.812], ["B", 0.0968, 0.5684, 0.8141], ["B", 0.7318, 0.674, 0.3131], ["O", 0.9809, 0.4692, 0.0466], ["B", 0.9528, 0.4541, 0.9357], ["B", 0.9585, 0.1576, 0.7942], ["B", 0.4813, 0.6408, 0.598], ["O", 0.451, 0.2011, 0.7157], ["O", 0.6655, 0.4121, 0.5118], ["O", 0.4769, 0.3522, 0.1257], ["O", 0.8784, 0.3751, 0.8988], ["B", 0.5726, 0.9919, 0.9293], ["O", 0.1182, 0.6046, 0.341], ["O", 0.3889, 0.8545, 0.24], ["Al", 0.3897, 0.6347, 0.3771], ["B", 0.6984, 0.0253, 0.7759], ["O", 0.0915, 0.7649, 0.4635], ["B", 0.6974, 0.1392, 0.2522], ["B", 0.3858, 0.898, 0.3464], ["O", 0.092, 0.6748, 0.7627], ["O", 0.6444, 0.134, 0.7604], ["O", 0.4943, 0.3262, 0.5046], ["B", 0.5392, 0.9509, 0.4901], ["O", 0.9245, 0.7841, 0.823], ["O", 0.6563, 0.9482, 0.4865], ["O", 0.1254, 0.0413, 0.2072], ["O", 0.0138, 0.0577, 0.3685], ["O", 0.4883, 0.0132, 0.5716], ["O", 0.0412, 0.1022, 0.7363], ["O", 0.2731, 0.7087, 0.4094], ["O", 0.5502, 0.4311, 0.3027], ["B", 0.2533, 0.2216, 0.5023], ["Al", 0.557, 0.2545, 0.8116], ["Al", 0.302, 0.1924, 0.7407], ["O", 0.4511, 0.9958, 0.9289], ["B", 0.5304, 0.3558, 0.0218], ["O", 0.6868, 0.5669, 0.3371], ["O", 0.9004, 0.3943, 0.4963], ["O", 0.5714, 0.3879, 0.7522], ["O", 0.1686, 0.9938, 0.5364], ["O", 0.2665, 0.3312, 0.4701], ["O", 0.0054, 0.4757, 0.244], ["O", 0.8865, 0.9293, 0.9545], ["B", 0.0414, 0.0925, 0.2594], ["Al", 0.5537, 0.1309, 0.6286], ["O", 0.8771, 0.3433, 0.1683], ["O", 0.373, 0.3355, 0.2933], ["Al", 0.5227, 0.4737, 0.4808], ["B", 0.9642, 0.3112, 0.5106], ["B", 0.3376, 0.3809, 0.3942], ["B", 0.6339, 0.7189, 0.1248], ["B", 0.4638, 0.7715, 0.207], ["B", 0.6281, 0.5298, 0.0551], ["O", 0.2591, 0.3168, 0.8077], ["O", 0.0303, 0.2288, 0.5173]]}, "structure_after_r2scan": {"lattice_angstrom": [[11.429, -0.085, 0.025], [-0.085, 11.511, 0.117], [0.025, 0.117, 12.213]], "sites_fractional": [["O", 0.5869, 0.4492, 0.9907], ["O", 0.603, 0.6477, 0.0381], ["B", 0.654, 0.4759, 0.246], ["O", 0.4488, 0.7117, 0.6766], ["B", 0.9421, 0.444, 0.1515], ["O", 0.4154, 0.4512, 0.7783], ["O", 0.7346, 0.602, 0.5348], ["B", 0.1394, 0.6875, 0.4193], ["Al", 0.1353, 0.8355, 0.592], ["O", 0.0764, 0.5251, 0.8912], ["O", 0.0942, 0.8223, 0.1049], ["O", 0.6319, 0.93, 0.8504], ["B", 0.9886, 0.771, 0.1158], ["Al", 0.8727, 0.9039, 0.6313], ["O", 0.6508, 0.1904, 0.5468], ["B", 0.3822, 0.0159, 0.0342], ["O", 0.4367, 0.6765, 0.2627], ["B", 0.9185, 0.8294, 0.9348], ["O", 0.6613, 0.0449, 0.3088], ["Al", 0.8068, 0.4806, 0.5874], ["O", 0.745, 0.7385, 0.3882], ["O", 0.0399, 0.0455, 0.0102], ["O", 0.5323, 0.257, 0.9449], ["B", 0.0033, 0.6097, 0.2631], ["O", 0.2999, 0.0502, 0.7986], ["O", 0.6966, 0.5064, 0.1466], ["Al", 0.0697, 0.1155, 0.5962], ["O", 0.9397, 0.019, 0.5488], ["O", 0.4748, 0.9032, 0.398], ["O", 0.4297, 0.4819, 0.3995], ["O", 0.6259, 0.0154, 0.0219], ["B", 0.5152, 0.4501, 0.7192], ["B", 0.3694, 0.9657, 0.8297], ["O", 0.2641, 0.8019, 0.6525], ["O", 0.0153, 0.2025, 0.2297], ["O", 0.9121, 0.1444, 0.8882], ["Al", 0.1348, 0.9684, 0.0942], ["B", 0.9049, 0.2398, 0.212], ["O", 0.6728, 0.7236, 0.2101], ["O", 0.8396, 0.4778, 0.7237], ["B", 0.7689, 0.7114, 0.4979], ["O", 0.5267, 0.5263, 0.6256], ["B", 0.5684, 0.0842, 0.0958], ["B", 0.9312, 0.0198, 0.4345], ["O", 0.2744, 0.9819, 0.035], ["O", 0.3971, 0.8624, 0.7898], ["B", 0.3656, 0.7939, 0.7018], ["O", 0.7704, 0.9711, 0.7088], ["B", 0.2958, 0.427, 0.7798], ["O", 0.8209, 0.7871, 0.5626], ["B", 0.6284, 0.2984, 0.5137], ["O", 0.8134, 0.1751, 0.2561], ["B", 0.0089, 0.7477, 0.7653], ["B", 0.2339, 0.0144, 0.4671], ["O", 0.5069, 0.802, 0.1233], ["O", 0.2204, 0.1942, 0.6102], ["O", 0.4499, 0.0734, 0.1073], ["O", 0.6365, 0.1587, 0.1531], ["O", 0.0089, 0.8416, 0.689], ["O", 0.9102, 0.2878, 0.7444], ["O", 0.5013, 0.6574, 0.49], ["B", 0.8823, 0.3933, 0.7889], ["B", 0.4939, 0.3327, 0.2283], ["O", 0.2717, 0.1241, 0.4382], ["O", 0.8365, 0.9749, 0.3846], ["O", 0.9006, 0.7933, 0.04], ["B", 0.9565, 0.0429, 0.9358], ["B", 0.7185, 0.9874, 0.3914], ["O", 0.2678, 0.9238, 0.4087], ["O", 0.9574, 0.696, 0.2], ["O", 0.2261, 0.5212, 0.7584], ["B", 0.1247, 0.5654, 0.7971], ["B", 0.6942, 0.6762, 0.3093], ["O", 0.9829, 0.4964, 0.0577], ["B", 0.9839, 0.477, 0.948], ["B", 0.9526, 0.1846, 0.7897], ["B", 0.4851, 0.6397, 0.6003], ["O", 0.4502, 0.2027, 0.7071], ["O", 0.7042, 0.3941, 0.5152], ["O", 0.4761, 0.3306, 0.118], ["O", 0.9009, 0.4116, 0.8988], ["B", 0.5708, 0.9732, 0.9342], ["O", 0.083, 0.6219, 0.3424], ["O", 0.3581, 0.8657, 0.2461], ["Al", 0.3859, 0.6253, 0.3884], ["B", 0.6882, 0.0035, 0.7762], ["O", 0.0794, 0.7602, 0.4842], ["B", 0.7072, 0.1277, 0.2383], ["B", 0.3663, 0.9019, 0.3508], ["O", 0.0807, 0.6592, 0.7377], ["O", 0.6346, 0.1145, 0.7627], ["O", 0.5227, 0.3382, 0.4798], ["B", 0.5333, 0.9509, 0.4838], ["O", 0.9466, 0.7451, 0.8593], ["O", 0.6544, 0.948, 0.4789], ["O", 0.1291, 0.0319, 0.2209], ["O", 0.0235, 0.0668, 0.3806], ["O", 0.4832, 0.0002, 0.5722], ["O", 0.0316, 0.1234, 0.732], ["O", 0.2559, 0.6707, 0.4336], ["O", 0.6008, 0.3741, 0.2712], ["B", 0.2715, 0.2171, 0.5069], ["Al", 0.5597, 0.2477, 0.8068], ["Al", 0.2972, 0.1899, 0.7372], ["O", 0.4465, 0.9877, 0.9297], ["B", 0.5341, 0.3439, 0.0191], ["O", 0.6593, 0.556, 0.3326], ["O", 0.9405, 0.443, 0.5217], ["O", 0.6032, 0.377, 0.7395], ["O", 0.1589, 0.9903, 0.5551], ["O", 0.3154, 0.3216, 0.4795], ["O", 0.9607, 0.4971, 0.2489], ["O", 0.9067, 0.9405, 0.8982], ["B", 0.0554, 0.0982, 0.2727], ["Al", 0.5518, 0.1177, 0.6318], ["O", 0.885, 0.3386, 0.1536], ["O", 0.4122, 0.3018, 0.3036], ["Al", 0.5799, 0.4995, 0.4726], ["B", 0.983, 0.3428, 0.5216], ["B", 0.4107, 0.3562, 0.4082], ["B", 0.5967, 0.7227, 0.1237], ["B", 0.4324, 0.781, 0.2112], ["B", 0.6299, 0.5335, 0.0558], ["O", 0.2567, 0.3177, 0.7985], ["O", 0.0227, 0.2428, 0.5187]]}, "run_times": ["r²SCAN and HSE06 on the channel in our DFT code, 2 runs (3 to 12 atoms): 22 to 28 s each on 16 vCPUs (AMD EPYC, Intel Xeon).", "melt, quench and vibrations of the glass with PET-MAD, 6 runs (125 atoms): 2,141 to 2,921 s each on 4 vCPUs (AMD EPYC).", "r²SCAN relaxation of the glass in our DFT code, 6 runs (125 atoms): 354 to 1,582 s each on 16 vCPUs (AMD EPYC, Intel Xeon).", "levels of the glass in our DFT code, once with HSE06 and twice with dielectric-dependent PBE0, 6 runs (125 atoms): 179 to 398 s each on 16 vCPUs (AMD EPYC, Intel Xeon).", "melt and quench of the film with PET-MAD, 16 runs (152 atoms): 2,791 to 3,656 s each on 4 vCPUs (AMD EPYC).", "relaxation of the sheet on the film with PET-MAD and D3, 16 runs (188 atoms): 478 to 703 s each on 4 vCPUs (AMD EPYC).", "r²SCAN+rVV10 relaxation of the stack in our DFT code, 16 runs (188 atoms): 52 to 246 s each on 16 vCPUs (AMD EPYC, Intel Xeon)."]}